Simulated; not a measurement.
{"material": "amorphous In₈₀Si₂₀ oxide", "family": "amorphous oxide semiconductors", "design": {"base": "In", "second": "Si", "second_percent": 20, "third": null, "third_percent": 0, "fourth": null, "fourth_percent": 0}, "nominal_atomic_percent": {"In": 30.77, "O": 61.54, "Si": 7.69}, "method": "One cell of this glass, which learned potentials quenched from the melt and DFT then relaxed. One cell's values scatter about the glass's. Springs kept the hot anions from pairing. So fast a quench leaves more disorder than a real glass has, and the composition may really crystallise or unmix. VASP then calculated the cells in r²SCAN+rVV10 at one k-point, without spin. A cell counts as relaxed if no force is over 0.15 eV/Å. A learned potential proposes how the ions follow a strain or a field, and directions in which it slides are pinned. That can leave one cell's modulus a fifth too high. The moduli are Voigt's averages, an upper bound. Neighbours are counted within 1.32 times the cation's usual distance to its three nearest anions, and their means are over the cations. The mean bond length averages each kind of bond's median. The formation energy is from the elements' crystals and molecules, whose runs had their own cutoff and k-meshes, with no correction. The electrons' responses are plain r²SCAN's. The spectrum is of independent electrons on a finer mesh, with the empty bands raised by HSE06's shift. Tauc's line is fitted where α is 30,000 to 200,000 per cm, and no gap is given where it ends well below the cells' lowest transitions. The index is at 633 nm, from ε∞ in a finite field, with that spectrum's dispersion.", "check_against_measurements": {"summary": "Against measurements on dense films and bulk glasses of oxides and oxynitrides, this method's mean error, and its root-mean-square error in a change, were: density 1% low and 5% (45 cases); Young's modulus 18% low and 21% (29 cases); index 1% high and 3% (34 cases); dielectric constant κ 3% low and 37% (76 cases); Tauc gap 13% low and 23% (31 cases, and 1 with no value). Over amorphous materials of all sorts, they were 1% high and 2% for 50 bond lengths, and 1% high and 13% for 53 coordination numbers. No formation energy or thermal conductivity was compared.", "properties": {"density": {"bar": "met", "least_change_taken_as_resolved": "12%"}, "Young's modulus": {"bar": "missed, with an error in a change of 21% (23% among films), against a bar of 11% and 64% for predicting no change", "least_change_taken_as_resolved": "26%"}, "refractive index": {"bar": "missed, with an error in a change of 4.1% among films, against a bar of 3.5% and 19% for predicting no change", "least_change_taken_as_resolved": "7%"}, "dielectric constant κ": {"bar": "missed, with an error in a change of 37% (45% among films), against a bar of 15% and 90% for predicting no change", "least_change_taken_as_resolved": "57%"}, "mean bond length": {"bar": "missed, with an error in a change of 2.7% among films, against a bar of 2% and 22% for predicting no change", "least_change_taken_as_resolved": "4%"}, "mean coordination number": {"bar": "missed, with an error in a change of 13% (15% among films), against a bar of 10% and 69% for predicting no change", "least_change_taken_as_resolved": "17%"}}}, "atoms_in_the_cell": {"In": 30, "O": 59, "Si": 7}, "density_g_per_cm3": 5.786, "youngs_modulus_gpa": 91.47, "mean_coordination": 5.054, "mean_bond_length_angstrom": 2.062, "formation_energy_ev_per_atom": -2.019, "bulk_modulus_gpa": 93.704, "shear_modulus_gpa": 34.199, "failures": [], "structure_from_the_learned_potential": {"cubic_cell_side_angstrom": 10.982, "positions_angstrom": {"In": [[0.661, 3.802, 9.579], [3.869, 4.103, 10.639], [3.425, 7.55, 8.567], [4.289, 2.459, 5.003], [3.055, 4.539, 7.524], [2.243, 2.002, 2.144], [10.803, 10.73, 1.451], [0.697, 3.983, 5.099], [0.242, 7.312, 4.006], [10.704, 10.978, 5.752], [1.336, 6.464, 0.158], [4.685, 8.54, 0.268], [5.809, 2.28, 7.843], [7.673, 10.458, 8.068], [7.105, 7.003, 8.92], [10.37, 8.691, 8.779], [10.527, 4.404, 2.199], [8.433, 9.354, 4.716], [5.476, 5.789, 5.868], [1.928, 1.703, 7.22], [7.677, 9.788, 1.192], [8.147, 2.316, 4.625], [3.925, 10.63, 8.403], [9.406, 2.71, 7.666], [5.363, 1.328, 10.968], [2.559, 10.355, 4.221], [8.756, 5.868, 5.738], [6.479, 7.394, 3.126], [9.331, 7.206, 0.952], [5.63, 0.243, 3.219]], "O": [[5.637, 10.366, 0.87], [3.33, 9.25, 9.819], [10.962, 2.243, 6.301], [7.019, 9.675, 3.213], [9.14, 5.092, 0.779], [8.527, 3.777, 6.032], [1.134, 0.25, 2.923], [2.799, 5.719, 9.706], [10.586, 7.213, 10.262], [5.514, 7.72, 5.058], [9.016, 0.449, 4.676], [0.84, 4.96, 7.708], [10.196, 5.202, 4.246], [1.738, 10.953, 6.001], [0.868, 3.186, 3.17], [2.674, 7.717, 1.042], [5.259, 7.378, 9.662], [3.808, 3.56, 3.296], [6.528, 1.7, 1.76], [7.291, 5.248, 9.898], [0.943, 1.255, 0.375], [5.409, 3.027, 9.708], [2.481, 3.289, 5.876], [3.164, 6.068, 3.167], [2.52, 3.091, 8.864], [10.878, 10.257, 10.19], [5.845, 0.291, 9.078], [4.688, 5.126, 1.246], [3.814, 6.287, 6.983], [0.101, 6.559, 2.063], [5.075, 3.815, 6.549], [7.738, 1.533, 7.578], [1.027, 4.396, 0.512], [2.156, 8.401, 3.586], [7.135, 6.282, 6.985], [1.951, 0.368, 8.845], [4.616, 10.113, 4.814], [1.28, 7.695, 7.993], [9.598, 9.108, 1.767], [9.987, 6.877, 7.141], [9.557, 4.131, 9.241], [8.821, 0.623, 1.128], [8.284, 7.27, 4.221], [10.486, 9.04, 4.817], [6.882, 9.638, 6.253], [4.465, 9.01, 7.196], [4.644, 8.203, 2.402], [1.163, 6.279, 5.61], [8.797, 2.87, 2.647], [8.075, 2.877, 0.028], [6.204, 1.702, 4.645], [7.268, 7.687, 1.145], [3.595, 2.23, 0.604], [8.17, 8.778, 9.291], [5.685, 5.427, 3.716], [3.668, 0.996, 3.422], [9.711, 10.205, 7.453], [4.098, 1.276, 7.018], [10.868, 1.834, 9.046]], "Si": [[8.464, 4.367, 10.457], [3.143, 7.578, 2.597], [5.355, 9.116, 5.846], [0.705, 0.649, 9.856], [8.083, 2.052, 1.429], [0.587, 6.489, 7.126], [4.362, 4.969, 2.803]]}}, "structure_relaxed_by_dft": {"cubic_cell_side_angstrom": 10.958, "positions_angstrom": {"In": [[0.658, 3.8, 9.559], [3.862, 4.099, 10.61], [3.417, 7.531, 8.544], [4.277, 2.441, 4.992], [3.064, 4.524, 7.497], [2.235, 2.006, 2.139], [10.774, 10.694, 1.464], [0.687, 3.976, 5.099], [0.232, 7.299, 3.993], [10.687, 0.002, 5.723], [1.331, 6.443, 0.166], [4.659, 8.521, 0.275], [5.803, 2.276, 7.818], [7.665, 10.44, 8.052], [7.096, 7.001, 8.927], [10.352, 8.676, 8.763], [10.495, 4.383, 2.2], [8.413, 9.339, 4.685], [5.469, 5.78, 5.851], [1.92, 1.696, 7.209], [7.662, 9.751, 1.134], [8.125, 2.316, 4.613], [3.92, 10.608, 8.389], [9.383, 2.713, 7.648], [5.356, 1.334, 10.938], [2.559, 10.329, 4.22], [8.727, 5.864, 5.726], [6.469, 7.382, 3.104], [9.305, 7.178, 0.951], [5.616, 0.229, 3.186]], "O": [[5.615, 10.349, 0.865], [3.311, 9.232, 9.802], [10.929, 2.236, 6.283], [7.015, 9.645, 3.17], [9.106, 5.072, 0.779], [8.487, 3.779, 6.023], [1.114, 0.243, 2.946], [2.789, 5.715, 9.686], [10.56, 7.195, 10.238], [5.509, 7.702, 5.039], [8.988, 0.454, 4.665], [0.834, 4.94, 7.686], [10.154, 5.177, 4.237], [1.743, 10.917, 6.007], [0.871, 3.179, 3.176], [2.656, 7.708, 1.055], [5.241, 7.359, 9.646], [3.805, 3.545, 3.284], [6.515, 1.707, 1.753], [7.244, 5.226, 9.874], [0.935, 1.263, 0.395], [5.402, 3.032, 9.678], [2.475, 3.278, 5.86], [3.168, 6.05, 3.173], [2.521, 3.087, 8.845], [10.86, 10.228, 10.184], [5.843, 0.289, 9.06], [4.68, 5.13, 1.233], [3.79, 6.283, 6.939], [0.1, 6.532, 2.057], [5.073, 3.812, 6.53], [7.725, 1.53, 7.553], [1.03, 4.37, 0.522], [2.146, 8.376, 3.604], [7.117, 6.289, 6.984], [1.96, 0.379, 8.848], [4.615, 10.098, 4.808], [1.284, 7.68, 7.975], [9.573, 9.07, 1.774], [9.959, 6.871, 7.131], [9.533, 4.141, 9.212], [8.805, 0.612, 1.124], [8.276, 7.252, 4.195], [10.464, 9.025, 4.809], [6.882, 9.609, 6.243], [4.465, 8.987, 7.19], [4.629, 8.202, 2.41], [1.151, 6.256, 5.59], [8.79, 2.867, 2.634], [8.073, 2.852, 0.005], [6.188, 1.691, 4.619], [7.236, 7.651, 1.112], [3.589, 2.23, 0.599], [8.149, 8.787, 9.324], [5.695, 5.406, 3.698], [3.657, 0.988, 3.398], [9.696, 10.184, 7.437], [4.094, 1.271, 6.999], [10.842, 1.833, 9.029]], "Si": [[8.434, 4.355, 10.426], [3.135, 7.563, 2.607], [5.352, 9.096, 5.837], [0.704, 0.651, 9.849], [8.071, 2.047, 1.419], [0.585, 6.476, 7.11], [4.366, 4.954, 2.793]]}}, "run_times": ["melt and quench on the learned potential PET-MAD-S 1.6 (with VASP's single points, to correct its pressure), 6 runs (96 to 99 atoms): 1,707 to 5,304 s each on 16 vCPUs (AMD EPYC, Intel Xeon).", "r²SCAN+rVV10 relaxation in VASP, 6 runs (96 to 99 atoms): 393 to 3,413 s each on 16 vCPUs (AMD EPYC, Intel Xeon).", "r²SCAN response to a field in VASP, 4 runs (96 to 99 atoms): 1,328 to 3,580 s each on 16 vCPUs (AMD EPYC, Intel Xeon).", "r²SCAN+rVV10 force constants in VASP, 4 runs (96 to 99 atoms): 710 to 802 s each on 16 vCPUs (AMD EPYC, Intel Xeon).", "r²SCAN+rVV10 elastic constants in VASP, 6 runs (96 to 99 atoms): 1,048 to 3,161 s each on 16 vCPUs (AMD EPYC, Intel Xeon).", "HSE06 levels in VASP, 4 runs (96 to 99 atoms): 152 to 312 s each on 16 vCPUs (AMD EPYC, Intel Xeon).", "r²SCAN optical spectrum in VASP, 4 runs (96 to 99 atoms): 1,233 to 2,129 s each on 16 vCPUs (AMD EPYC)."]}